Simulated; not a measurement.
{"formula": "KEuP3O9", "space_group": "P-6c2", "property": "electric field gradients and quadrupole couplings", "method": {"name": "r²SCAN", "program": "dft", "known_error": "In our tests on 74 crystals, none a known magnet or with a U, 83 quadrupole couplings lay typically 10% from the measured ones, but small ones can be far off, and in four salts with nearly degenerate d orbitals Fe's Mössbauer splittings were mostly 1.6 to 3 times too large."}, "notes": ["The gradients are for atoms at rest. Vzz is the tensor's principal value of largest size. A coupling is the size of eQVzz/h, for the isotope's tabulated quadrupole moment Q (Stone, IAEA, INDC(NDS)-0833, 2021). A site's number counts its element's sites in the structure's order.", "Spin–orbit coupling is left out, which can move the gradients at and beside Eu. In our tests it moved some heavy elements' by next to nothing, and Bi's in Bi₂Se₃ by over half.", "We haven't compared a gradient at Eu with measurement, so the known error doesn't cover it.", "The gradients are those of the magnetic state, whose order, uneven filling of the orbitals or slight distortion can give a site a gradient or an asymmetry that the structure's symmetry forbids. Where it makes a site's atoms differ, the largest is given. An NQR line leaves out the hyperfine field of that order, which would split it.", "The remaining notes are on the crystal's structure and ground state.", "r²SCAN can make the volume of a compound of divalent Eu 5% too small.", "r²SCAN puts europium's filled 4f states too high, so the real gap may be much wider than r²SCAN's.", "r²SCAN can choose the wrong magnetic order, or give one to a crystal that really has none."], "caution": "Some of these results are doubtful; see the notes after them.", "structure": {"cell": {"a": 6.933, "c": 10.7}, "sites": [["K", "2a", 0, 0, 0], ["Eu", "2c", "1/3", "2/3", 0], ["P", "6k", 0.4304, 0.0746, 0.25], ["O", "6k", 0.449, 0.3142, 0.25], ["O", "12l", 0.0401, 0.3649, 0.1306]], "relaxed_in": "r²SCAN", "starting_structure": "a guess, made by putting other elements into another crystal's structure, and relaxing or resizing it with learned potentials"}, "values": {"sites": {"K": {"Vzz_1e21_V_per_m2": 0.99, "asymmetry": 0.0, "Vzz_axis": "along c", "isotope": "39K", "quadrupole_coupling_size_MHz": 1.45, "highest_NQR_line_MHz": 0.724}, "Eu": {"Vzz_1e21_V_per_m2": 0.44, "asymmetry": 0.0, "isotope": "151Eu", "quadrupole_coupling_size_MHz": 9.68, "highest_NQR_line_MHz": 2.9}, "P": {"Vzz_1e21_V_per_m2": -7.68, "asymmetry": 0.86}, "O1": {"Vzz_1e21_V_per_m2": 13.9, "asymmetry": 0.44, "isotope": "17O", "quadrupole_coupling_size_MHz": 8.58, "highest_NQR_line_MHz": 2.49}, "O2": {"Vzz_1e21_V_per_m2": 8.24, "asymmetry": 0.29, "isotope": "17O", "quadrupole_coupling_size_MHz": 5.1, "highest_NQR_line_MHz": 1.51}}}, "ground_state": {"method": "r²SCAN", "program": "dft", "energy_above_hull_meV_per_atom": 38, "magnetic_order": "ferromagnetic", "kind_of_order_is_decided_in_this_method": false}, "notes_on_the_results": {"notes": ["Where the asymmetry is near 1, Vzz's sign and axis say little.", "The remaining notes are on the crystal's structure and ground state.", "Going by its formulas, the lowest mixture of competing phases holds more trivalent Eu than the crystal does. r²SCAN binds that ion too weakly, and so puts the crystal too low against that mixture.", "The magnetic order is undecided, since the lowest states are too close to rank with confidence.", "The gap depends on the order: in r²SCAN and on the same k-points, another state, with opposed spins and no net moment, has a gap that is 0.07 eV wider."]}, "run_times": {"this_property": ["r²SCAN single point with electric field gradients (28 atoms, 108 k-points, spin-polarised): 29 s on 16 vCPUs (AMD EPYC)."]}}